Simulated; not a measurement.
{"formula": "MnV2SbO8", "space_group": "Cmmm", "property": "refractive index and optical absorption", "method": {"name": "r²SCAN+U by independent particles, moved to HSE06's gap, without excitons, local fields, phonons or spin–orbit coupling", "program": "dft", "known_error": "We have no test on magnets, and in our tests on 54 other crystals with direct gaps over 1.2 eV, it missed the refractive index measured below the gap by 3% on average."}, "notes": ["HSE06 can hold up moments and open a false gap in a compound that is really a metal, as many with one d electron or a mixed valence are.", "The onsets share the error of HSE06's gap. In our tests on 44 magnetic insulators of 3d metals, HSE06 missed the measured gap, mostly an edge of absorption, by 0.7 eV on average, and was usually too wide.", "Coordinates of k are in the reciprocal axes of the conventional cell.", "The remaining notes are on the crystal's structure and ground state.", "In our tests on oxides, the gap in r²SCAN with a U missed measured ones by 0.5 eV on average, and was about as often too wide as too narrow.", "r²SCAN+U can choose the wrong magnetic order, or give one to a crystal that really has none."], "caution": "Some of these results are doubtful; see the notes after them.", "values": {"refractive_index_at_long_wavelengths": 2.64, "electronic_permittivity": 6.99, "refractive_index_at_589_nm": 4.07, "refractive_index_at_589_nm_by_polarisation": {"along a": 2.84, "along b": 5.74, "along c": 2.97}, "birefringence_at_long_wavelengths": 0.431, "birefringence_at_589_nm": 2.9, "abbe_number": null, "onset_of_direct_absorption_at_1_per_μm_eV": 2.12, "onset_above_band_gap_eV": 0.25, "onset_of_direct_absorption_at_10_per_μm_eV": 2.12, "direct_absorption_at_589_nm_per_μm": 0, "efficiency_of_an_ideal_solar_cell_0.5_μm_thick_by_direct_absorption_percent": 17.4}, "structure": {"cell": {"a": 6.335, "b": 6.369, "c": 6.142}, "sites": [["Mn", "2a", 0, 0, 0], ["V", "4l", 0, 0.5, 0.2427], ["Sb", "2d", 0, 0, 0.5], ["O", "4g", 0.3055, 0, 0], ["O", "4h", 0.3073, 0, 0.5], ["O", "8n", 0, 0.205, 0.2558]], "relaxed_in": "r²SCAN+U (U = 1.7 eV on Mn and 1 eV on V)", "starting_structure": "a calculated one from the Alexandria database"}, "ground_state": {"method": "r²SCAN+U", "program": "dft", "energy_above_hull_meV_per_atom": 22, "magnetic_order": "ferromagnetic"}, "notes_on_the_results": {"notes": ["Every transition is moved up by 1.33 eV, which makes the least direct gap 2.12 eV, as in HSE06. The band gap in HSE06 is 1.87 eV, and without phonons nothing is absorbed between the two.", "The transition across r²SCAN+U's least direct gap, at a point near k = (0.5, 0.5, 0.11), is weak: its Kane energy 2|p|²/m is 0.82 eV, as a mean over polarisations (0.01 along a, 2.5 along b and 0.00 along c). No transition at that point up to 3.0 eV higher has a mean Kane energy of 1 eV. But absorption is strong just above that gap, so the transition across the least direct gap doesn't describe the edge.", "Some polarisation reaches 1 per μm at 2.12 eV, and at 2.35 eV all of them do, a spread of 0.23 eV. By axis, it is first reached at 2.35 eV along a, 2.12 eV along b and 2.21 eV along c.", "Up to 9 eV, the mean ε₂, smoothed by 0.1 eV, has peaks of 7.0 at 2.6 eV, 4.9 at 4.4 eV and 6.2 at 5.5 eV.", "The mean index doesn't rise from 656 nm to 486, where it is 3.15 and 2.99, so it has no Abbe number.", "Sunlight (AM1.5G) offers 17.6 mA/cm² above the band gap of 1.87 eV, of which a film 500 nm thick on a mirror, with no reflection at its front, absorbs 12.1 by direct transitions. With only the radiative loss of a perfect absorber with that gap, a film's efficiency would be 17.4%. That is as uncertain as the absorption near the edge.", "The shift exceeds the gap that it corrects, so the strength of the absorption near the edge is uncertain. Where that absorption is strong, the index is uncertain too, even at long wavelengths. In a magnet one shift for all transitions is crude, and those within an ion's own shell, which colour many such crystals, are missing. If p, d or f levels of Sb form a band edge, spin–orbit coupling mixes them, which can brighten a weak or forbidden transition, though not one that parity forbids, and can shrink the spread between polarisations.", "The remaining notes are on the crystal's structure and ground state.", "The gap depends on the magnetic order: on the k-points of the final runs in r²SCAN+U, an order with opposed spins at +6.7 meV per Mn or V atom has a gap about 0.5 eV wider than the given order's."]}, "run_times": {"this_property": ["HSE06 single point with band energies (12 atoms, 64 k-points, bands at 6 k-points, spin-polarised): 21 s on 16 vCPUs (AMD EPYC).", "r²SCAN+U single point with independent-particle optics (12 atoms, 288 k-points, 144-point k-mesh for the optics, 101 bands, k·p interpolation between the k-points, spin-polarised): 1.8 min on 4 vCPUs (AMD EPYC).", "r²SCAN+U single point with independent-particle optics (12 atoms, 288 k-points, 1 k-point for the optics, 31 empty bands, spin-polarised): 67 s on 4 vCPUs (AMD EPYC).", "Together these used 17 vCPU-minutes."]}}